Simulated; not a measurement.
{"formula": "Bi14Mo5O36", "space_group": "C2", "property": "point defect", "of": {"defect": "Mo on Bi's site", "site": ["Bi", "4c", 0.2414, 0.0032, 0.8111]}, "method": {"name": "r²SCAN supercell at one k-point, searched from several starting structures in PBEsol, corrected for its size, and set against HSE06's band edges", "program": "VASP 6.6.1, with our DFT code for the band edges and the permittivity, and pydefect 0.10.1 for the correction", "known_error": "This sort of defect wasn't checked systematically, but donors' levels deeper than 0.1 eV were 0.4 eV from measured ones on average, and anion vacancies' 0.6 eV; formation energies were 0.5 eV off for Schottky and Frenkel pairs, nearly all in halides, and a like calculation of neutral oxygen vacancies was 0.8 eV off."}, "notes": ["Charges from +3 to −3 were calculated, in a supercell of 110 atoms whose images lie 10.4 Å apart. There, at one mean-value k-point, away from Γ, VASP relaxed 34 defect structures with PBEsol, and then, with r²SCAN, the best at each charge that the defect held. A relaxation stops, often at its first step in the second functional, once it is predicted to gain under 4 meV more in the first or 8 meV in the second, and that gain is counted. One that runs out of steps may have up to 50 meV left. The size correction (after Kumagai and Oba) uses a static permittivity of 28 to 43 by axis. Of two sites it is on the one that is lowest at a charge of +3, by 0.85 eV in PBEsol. Its other charges were started only there, and on another site its levels may differ. Of the seven sites that Bi has, only three were calculated."], "caution": "Some of these results are doubtful; see the notes after them.", "values": {"host_band_gap_eV": 3.64, "stable_charges": [3, 2, -1, -2], "further_charges_may_be_stable": true, "transition_levels": [{"charges": "+3/+2", "above_valence_band_eV": 2.4, "below_conduction_band_eV": 1.24}, {"charges": "+2/-1", "above_valence_band_eV": 2.82, "below_conduction_band_eV": 0.82}, {"charges": "-1/-2", "above_valence_band_eV": 3.25, "below_conduction_band_eV": 0.38}], "formation_energy_with_fermi_level_at_valence_band_top_eV": {"+3": -5.41, "+2": -3.02, "+1": -0.13, "0": 2.78, "-1": 5.44, "-2": 8.7, "-3": 12.91}, "formation_energy_with_fermi_level_in_mid_gap_eV": 0.04, "growth_for_these_energies": {"favours_the_defect": "most", "chemical_potentials_from_elements_at_0_K_eV": {"Mo": -2.6, "Bi": 0.0}, "in_equilibrium_with": ["elemental Bi", "solid Bi₂MoO₆ from the Materials Project"]}, "opposite_growth": {"chemical_potentials_from_elements_at_0_K_eV": {"Mo": -5.85, "Bi": -1.63}, "in_equilibrium_with": ["O₂ gas at 1000 K and 1 bar", "solid Bi₁₀Mo₃O₂₄ from the Materials Project"], "adds_to_formation_energy_eV": 1.63}, "unpaired_electrons": {"+3": 0, "+2": 1, "-1": 2, "-2": 1}, "capture_of_a_carrier": {"charge_before": 2, "captures": "hole", "zero_phonon_line_eV": 2.4, "relaxation_energy_eV": 0.69, "mean_phonon_energy_meV": 76, "huang_rhys_factor": null, "classical_barrier_to_nonradiative_capture_eV": 1.05, "emission_peak_if_radiative_eV": 1.71, "emission_width_at_300_K_eV": 0.57}}, "structure": {"cell": {"a": 34.482, "b": 5.665, "c": 8.664, "beta": 99.48}, "sites": [["Bi", "4c", 0.0263, 0, 0.327], ["Bi", "4c", 0.0518, 0.5, 0.6067], ["Bi", "4c", 0.1049, 0.4772, 0.2676], ["Bi", "4c", 0.1301, 0.9735, 0.557], ["Bi", "4c", 0.1805, 0.0077, 0.2252], ["Bi", "4c", 0.2101, 0.5616, 0.5322], ["Bi", "4c", 0.2414, 0.0032, 0.8111], ["Mo", "2a", 0, 0.4906, 0], ["Mo", "4c", 0.0813, 0.9862, 0.94], ["Mo", "4c", 0.1611, 0.5157, 0.9007], ["O", "2b", 0, 0.2136, 0.5], ["O", "2b", 0, 0.7106, 0.5], ["O", "4c", 0.0137, 0.3199, 0.8451], ["O", "4c", 0.0393, 0.6707, 0.0896], ["O", "4c", 0.0451, 0.8552, 0.7942], ["O", "4c", 0.0683, 0.1389, 0.1049], ["O", "4c", 0.0733, 0.2666, 0.4287], ["O", "4c", 0.0764, 0.7555, 0.4466], ["O", "4c", 0.1052, 0.1895, 0.8351], ["O", "4c", 0.1181, 0.7768, 0.0165], ["O", "4c", 0.1282, 0.6139, 0.7291], ["O", "4c", 0.1497, 0.2128, 0.3777], ["O", "4c", 0.1525, 0.7272, 0.3924], ["O", "4c", 0.1559, 0.3711, 0.0839], ["O", "4c", 0.1918, 0.3157, 0.819], ["O", "4c", 0.195, 0.7467, 0.9577], ["O", "4c", 0.198, 0.9095, 0.6251], ["O", "4c", 0.2317, 0.7313, 0.3422], ["O", "4c", 0.2329, 0.2142, 0.3064]], "relaxed_in": "r²SCAN", "starting_structure": "a calculated one from the Materials Project"}, "ground_state": {"method": "r²SCAN", "program": "our DFT code", "energy_above_hull_meV_per_atom": 1, "magnetic_order": "none"}, "notes_on_the_results": {"notes": ["Aligned by the mean electrostatic potential, HSE06's valence-band top lies 0.49 eV below r²SCAN's, and its conduction-band bottom 0.30 eV above r²SCAN's, whose gap is 2.84 eV with the supercell's settings. These values leave out spin–orbit coupling, which narrows the ground state's gap by 0.10 eV. Unless it is said below, a deep level stays put while those edges move, so its depth changes by that edge's shift.", "The level (+2/−1) takes more than one electron at once (negative U), and there the charge +1 lies 0.07 eV higher and 0 lies 0.15 eV higher.", "At a charge of +3, it has 4 O at 1.73 to 1.88 Å, where Bi had 4 O at 2.08 to 2.47 Å, and lies 0.3 Å off the site, and one O atom has moved 1.8 Å off its site. At a charge of +2, with one unpaired electron and 68% of the atoms' spin on one Mo, it has 4 O at 1.74 to 1.85 Å, where Bi had 4 O at 2.08 to 2.47 Å, and lies 0.3 Å off the site, and one O atom has moved 1.8 Å off its site. At a charge of −1, with two unpaired electrons and 66% of the atoms' spin on one Mo, it has 6 O at 2.00 to 2.26 Å, where Bi had 4 O at 2.08 to 2.47 Å, and one O atom has moved 1.0 Å towards the defect's site. At a charge of −2, with one unpaired electron and 55% of the atoms' spin on one Mo, it has 6 O at 2.00 to 2.24 Å, where Bi had 4 O at 2.08 to 2.47 Å, and lies 0.3 Å off the site, and one O atom has moved 1.0 Å towards the defect's site.", "At a charge of −3 it or the atoms near it can rearrange, but the best such structure that was found misses being stable by 0.58 eV where it comes nearest: it has 6 O at 1.90 to 2.22 Å, where Bi had 4 O at 2.08 to 2.47 Å, and lies 0.3 Å off the site, and one O atom has moved 1.2 Å towards the defect's site.", "These energies put the crystal 1 meV per atom above its competing phases of other formulas, which is within the functional's error, so it is taken as level with them, which narrows the chemical potentials' range or fixes them.", "At a charge of +2 the defect can capture a hole from the valence-band top, which frees 2.40 eV. The atoms then move, by 3.9 amu^½ Å in mass-weighted distance, and give 0.69 eV to phonons, so the emission peaks at 1.71 eV. Of that relaxation, 0.16 eV is the correction for the cell's size, mostly for the ions' polarisation beyond it. The motion and its forces are only those within the cell. By the forces that set off that motion, the phonons' mean energy is 76 meV, and so the Huang–Rhys factor is 9.1. That makes the band 0.54 eV wide at half its height in the cold, and 0.57 eV at 300 K. The two states' parabolas cross 1.1 eV up, which is the classical barrier to capture without light. Any error in HSE06's gap passes into these energies. Stiff modes rule the phonons' mean energy, and far softer ones the atoms' motion, so that Huang–Rhys factor can't be trusted. The hole is taken from its band's edge, though by this method it first traps itself in this crystal, by 0.51 eV, which would lower the zero-phonon line by as much. In our tests in GaN, this method's emission peaks were 0.15 to 0.9 eV too low.", "At a charge of 0 and −1 at least one starting structure didn't settle, or rearranged the whole cell, and is left out. It didn't settle on every site, so a lower one may have been missed. Where Mo has a partly filled d or f shell, its levels are less sure, since r²SCAN misplaces such a shell.", "O₂ is taken as no richer than at 1000 K and 1 bar, and all else is at 0 K. With the Fermi level less than 1.80 eV above the valence-band top its energy is below zero, so it would form until it had pushed the Fermi level back.", "By this method, the last electron at a charge of −2 is bound hardly more deeply, if at all, than one that traps itself in the perfect crystal, which gains 0.77 eV with its self-interaction avoided. So it may belong or pass to the host, and that charge may not be stable. Each charge's spin was chosen in PBEsol, at a k-point that splits degenerate levels, so a higher one may be the true one. Places off the site weren't searched at a charge of +3, and so small an ion may lie lower at one. Only the nearest neighbours are listed, so longer bonds may be left out. In such a compound of Bi and Mo, HSE06's gap may be too wide as well as too narrow, and the levels' depths err with it. The edges' error also passes into the formation energies of charged states, and of those with a shallow or localised carrier.", "The remaining notes are on the crystal's structure and ground state.", "Without spin–orbit coupling, a wide gap in r²SCAN of an oxide of Bi is typically within about 10% of the measured edge of absorption."]}, "run_times": {"this_property": ["Our DFT code, r²SCAN single point (55 atoms, 60 k-points): 52 s on 16 vCPUs (AMD EPYC).", "Our DFT code, HSE06 single point with band energies (55 atoms, 15 k-points, bands at 6 k-points): 11 min on 32 vCPUs (AMD EPYC).", "Our DFT code, r²SCAN single point with band energies (55 atoms, 25 k-points, bands at 4 k-points): 28 s on 16 vCPUs (AMD EPYC).", "Our DFT code, r²SCAN DFPT Γ-point phonons, permittivity and Born charges with their ground state (55 atoms, 25 k-points, further k-points of its own for the field's response): 16 min on 16 vCPUs (AMD EPYC).", "pydefect, finite-size charge corrections, 37 runs: 2 to 4 s each on 4 vCPUs (AMD EPYC), summing to 1.8 min.", "Its runs, timed or not, include those on the perfect crystal, and any on an element, but not those behind its hull of competing phases."]}}